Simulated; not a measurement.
{"fragment": "H", "formula": "H", "covered_by": "CH3C*, 8 in the cell, or 5.0 a nm²", "face": "Ir(111)", "about": "Part of a network of reactions for the thermal atomic layer deposition of Ir on itself. The slab was cut from the crystal at rev-vdW-DF2's lattice (a = 3.859 Å), and is 11.1 Å thick, with its lowest 67% of atoms held. In rev-vdW-DF2's tests of this slab with Cl, CO and an adatom, a finer k-mesh than the energies' moved an energy of adsorption by up to 0.02 eV (1.0%), a wider cell (where the site was the same) by 0.05 eV (2.3%), and more held layers by 0.06 eV (2.9%), where the percentages are of those energies' mean size.", "method": "Plane-wave PAW DFT in our DFT code. rev-vdW-DF2 made the structures and vibrations, from starts that learned potentials proposed, and r²SCAN+rVV10, optB88-vdW and RPBE are single points on those structures. optB88-vdW is close kin to rev-vdW-DF2, so their agreement shows little. RPBE has no dispersion, so it binds large fragments too weakly, to the slab and to each other. A star marks what is adsorbed. Energies are electronic, with no zero-point energy unless they say so. PET-MAD ran with D3 dispersion. The slab is Ir150, with its lowest 100 atoms held, in a cell of 1.61 nm² by 27.5 Å, with a dipole correction. Its k-mesh is 2×2 shifted for structures and 3×3 shifted for energies, which are extrapolated from a Gaussian smearing of 0.2 eV. Each energy had a search for lower electronic states. rev-vdW-DF2's also tested for a magnet, and the other methods have spin only where it found one. In a bond or a structure the slab's atoms are marked (s) and the layer's (l), and z is from the slab's highest atom under the layer alone. Atoms count as bonded within 1.22 times the sum of their covalent radii plus 0.1 Å, and hollows of different stacking aren't told apart. Wavenumbers are with the slab held still, so by the reduced mass the stretch of a bond to one of its atoms is too low, by up to about half where that atom is much the lighter. The layer is held still too, so the stretch of a heavy atom's bond to one of its light atoms can be several times too low. The layer's copies are spectators, and whatever the equation names is added to them. Every structure has that same count, which stay whole on the slab but are arranged anew, and its energy is taken against the layer alone, as its own search arranged it, which needn't be the lowest way. What is added can squeeze the spectators into the rest of a small cell, which can cost more than on a wide face at this coverage. Only a metal atom that is added, bare or in a complex, may bond to spectators, and not if one of its ligands is their like. Any other bond to one counts as another species, and so as another step. Whether such a layer would form, or last at a process's temperature, isn't tested here.", "the_layer_alone_in_rev-vdW-DF2": {"copies_by_their_bonds": {"C to 3 Ir": 8}}, "known_errors": ["Against 9 binding energies of H, O and small molecules on Ru, Rh and Ir, derived from measurements, the mean absolute error was 0.33 eV (29% of the mean size) in rev-vdW-DF2, 0.49 (43%) in r²SCAN+rVV10, 0.33 (29%) in optB88-vdW and 0.29 (25%) in RPBE. In rev-vdW-DF2, all of them were too strong. RPBE's error is mostly that of NH₃ and two alkanes, which it binds too weakly or not at all. In rev-vdW-DF2, 7 differences between them of over 0.2 eV (0.61 on average) were 25% off, and 100% had the right sign. So rev-vdW-DF2 missed our pass mark (0.2 eV and 25%, with differences under 50% off and 85% right in sign). Trends between faces are barely tested. No measured case had a halogen, a precursor or a large ligand, or was on Mo or a compound.", "That check is of clean faces. Among spectators only two values were checked, water's binding among O on Ru and CO's barrier to burning among O on Rh (with 0.44 of a layer, against the measured 0.5), and the mean absolute error was 0.18 eV (20% of the mean size) in rev-vdW-DF2, 0.33 (37%) in r²SCAN+rVV10, 0.18 (21%) in optB88-vdW and 0.27 (30%) in RPBE. These are too few for a pass.", "A lower arrangement may exist. A fragment that is no step's reactant has seldom had such a start.", "Of 161 random states and tops on covered faces, a search twice as long from another seed found one lower by over 0.1 eV for 29 (18%), by 1.12 eV at most, and only a higher one for 25. It found one for 1 of the 2 that had none.", "In 14 random cases with no spin in the narrower cells, VASP's r²SCAN+rVV10 gave the saddles' heights over their two ends within 0.008 eV of this program's on average (1.0% of their mean size), and 0.04 eV at worst."], "search": "The learned potential PET-MAD relaxed 73 starts, and then 32 changes to the lowest. Some were set aside, as a spectator broke up (8 starts). Another learned potential relaxed the lowest again. DFT relaxed 4 of the proposed structures.", "reaction": "0.5 H2(g) → H*", "its_energy_eV": {"covered": {"rev-vdW-DF2": -0.45, "r²SCAN+rVV10": -0.56, "optB88-vdW": -0.42, "RPBE": -0.27, "range": "0.29 eV, 68% of their mean size (0.14 eV without RPBE)", "signs": "agree"}, "clean": {"rev-vdW-DF2": -0.5, "r²SCAN+rVV10": -0.62, "optB88-vdW": -0.47, "RPBE": -0.37}}, "rise_from_the_clean_face_eV": {"rev-vdW-DF2": 0.05, "r²SCAN+rVV10": 0.06, "optB88-vdW": 0.05, "RPBE": 0.11, "range": "0.06 eV, of values near zero (0.01 eV without RPBE)", "signs": "agree"}, "in_rev-vdW-DF2": {"bonded": "H to 1 Ir", "bonded_on_the_clean_face": "H to 1 Ir", "bonds_to_the_slab_Å": {"H1–Ir(s)": [1.6]}, "bader_charge_e": -0.1, "work_function_eV": {"the_layer_alone": 4.08, "with_it": 4.09}, "wavenumbers_cm-1": "486 528 2087", "to_the_nearest_spectators_Å": ["H1–H(l) 2.56", "H1–H(l) 2.70", "H1–H(l) 2.82"], "structure_Å": "H1 0.00 0.00 1.50; Ir(s) 0.01 0.00 -0.11; H(l) -1.76 -1.09 3.01; H(l) 1.79 1.20 3.12; H(l) 1.89 -1.30 3.13"}, "notes": ["Some of the clean face's values are from a cell of another width."], "run_times": ["a search for a fragment's layers with the learned potential PET-MAD (250 atoms): 7,870 s on 16 vCPUs (Intel Xeon).", "anneals by molecular dynamics, and relaxations with a learned potential, and not DFT (190 atoms): 175 s on one shared H100.", "relaxations with a learned potential, and not DFT, 2 runs (190 to 191 atoms): 2 s each on one shared H100.", "rev-vdW-DF2 relaxation of a slab in our DFT code, 8 runs (190 to 191 atoms): 207 to 780 s each on 16 vCPUs (AMD EPYC, Intel Xeon).", "a run of our DFT code that needed more memory, 2 runs (190 to 191 atoms): 304 to 395 s each on 16 vCPUs (AMD EPYC).", "rev-vdW-DF2 single point on a slab in our DFT code, with a search for lower electronic states, 2 runs (190 to 191 atoms): 918 to 2,510 s each on 32 vCPUs (Intel Xeon).", "a search for a fragment's poses with the learned potential PET-MAD (151 atoms): 114 s on 16 vCPUs (AMD EPYC).", "a search for a fragment's poses among spectators with the learned potential PET-MAD (191 atoms): 605 s on 16 vCPUs (Intel Xeon).", "r²SCAN+rVV10 single point on a slab in our DFT code, with a search for lower electronic states, 2 runs (190 to 191 atoms): 844 to 1,978 s each on 16 vCPUs (AMD EPYC, Intel Xeon).", "optB88-vdW single point on a slab in our DFT code, with a search for lower electronic states, 2 runs (190 to 191 atoms): 512 to 790 s each on 16 vCPUs (Intel Xeon).", "RPBE single point on a slab in our DFT code, with a search for lower electronic states, 2 runs (190 to 191 atoms): 210 to 422 s each on 16 vCPUs (AMD EPYC, Intel Xeon).", "rev-vdW-DF2 single point on a slab in our DFT code, with a search for lower electronic states (190 atoms): 173 s on 16 vCPUs (Intel Xeon).", "rev-vdW-DF2 force constants of an adsorbate by finite differences in our DFT code (191 atoms): 437 s on 16 vCPUs (AMD EPYC)."]}